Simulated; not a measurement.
{"formula": "Y2Ge5", "space_group": "Pmmn", "property": "plasma frequency and Fermi velocity", "method": {"name": "r²SCAN", "program": "The DFT code and BoltzTraP2 26.3.1", "known_error": "In our tests on 28 metals, its plasma frequencies missed the measured ones by 13% in the median and were mostly too high, most of all in the magnets Fe and FeSn, at 1.7 and 2.6 times the measured."}, "notes": ["BoltzTraP2 interpolated the bands from 2240 irreducible k-points. The sums over the Fermi surface are at 300 K, without spin–orbit coupling. The plasma frequency is Drude's, unscreened. All electrons are taken to have one mean free path λ, which isn't calculated. Correlations that make electrons heavier are left out."], "values": {"plasma_frequency_eV": 4.89, "rms_fermi_velocity_1e5_m_per_s": 7.61, "resistivity_times_mean_free_path_1e-16_ohm_m2": 17.0, "lowest_plasma_frequency_eV": 1.59, "highest_plasma_frequency_eV": 6.05, "resistivity_times_mean_free_path_along_best_axis_1e-16_ohm_m2": 11.3, "resistivity_times_mean_free_path_along_worst_axis_1e-16_ohm_m2": 106}, "structure": {"origin_choice": 2, "cell": {"a": 3.897, "b": 4.011, "c": 18.832}, "sites": [["Y", "2a", 0.25, 0.25, 0.1255], ["Y", "2b", 0.25, 0.75, 0.6865], ["Ge", "2a", 0.25, 0.25, 0.4356], ["Ge", "2a", 0.25, 0.25, 0.5667], ["Ge", "2a", 0.25, 0.25, 0.8232], ["Ge", "2b", 0.25, 0.75, 0.0038], ["Ge", "2b", 0.25, 0.75, 0.2611]], "relaxed_in": "r²SCAN", "starting_structure": "a calculated one, made by putting other elements into a structure from the Materials Project or the Crystallography Open Database and relaxing it with the learned potential PET-OMat"}, "ground_state": {"method": "r²SCAN", "program": "dft", "energy_above_hull_meV_per_atom": 38, "magnetic_order": "none"}, "notes_on_the_results": {"notes": ["The plasma frequency is 6.05 eV along a, 5.70 along b and 1.59 along c, with a root mean square of 4.89. On their own k-mesh, these sums have 0.33 states per eV and atom at the Fermi level.", "The resistivity times λ is 11.3 × 10⁻¹⁶ Ω m² along a, 12.7 along b and 106 along c, with a harmonic mean of 17.0."]}, "run_times": {"this_property": ["r²SCAN single point with band energies, 10 runs (14 atoms, 180 k-points): from 14 s (bands at 60 k-points) to 64 s (bands at 1,120 k-points) on 16 vCPUs (AMD EPYC), summing to 6.0 min.", "BoltzTraP2, band interpolation and Boltzmann transport, 5 runs (14 atoms): from 5 s (7 bands, 60 irreducible k-points) to 28 s (8 bands, 2,240 irreducible k-points) on 4 vCPUs (Intel Xeon), summing to 55 s.", "Together these used 99 vCPU-minutes."]}}